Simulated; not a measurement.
{"formula": "Al2O3", "space_group": "P1", "property": "relaxed structure and formation energy", "method": {"name": "r²SCAN", "program": "dft", "known_error": "On oxides and halides in our tests, it missed measured formation enthalpies by 0.07 eV per atom and volumes by 1% on average. Its competing phases and elements may have used any of our builds. Put on one zero, their energies agreed within 0.13 meV per atom in nine of ten, but about one magnetic run in fifty ended in another state."}, "notes": ["A learned potential took the relaxation's first steps, and DFT finished it. No distortion of lower symmetry was looked for, except any that an order of spins or orbitals brings, so the crystal may be unstable against one.", "The hull is built from a list of measured and predicted phases of these elements, in the same method. Most of those were relaxed by a learned potential and then loosely by DFT, which in a few left the potential's cell as it was.", "A label such as Al1 counts that element's sites, in the structure's order.", "The formation energy is relative to fcc Al and O₂ molecules.", "The gap in r²SCAN is typically 20 to 30% too narrow, by our tests."], "values": {"formation_energy_eV_per_atom": -3.211, "energy_above_hull_meV_per_atom": 97, "cohesive_energy_eV_per_atom": 6.35, "band_gap_eV": 5.01, "gap_is_direct": true, "least_direct_gap_eV": 5.01, "density_g_per_cm3": 3.48, "volume_Å3_per_atom": 9.72, "magnetic_order": "none", "dimensions_of_bonding": 3, "is_polar": true, "nearest_neighbours_Å": {"Al–O": 1.74}, "neighbours": {"Al1, Al2, Al4 and Al8": "6 O at 1.80 to 2.03 Å [AlO₆ octahedron, uneven bonds, angles 80 to 101°]", "Al3, Al9 and Al10": "4 O at 1.74 to 1.83 Å [AlO₄, with angles of 91 to 122°]", "Al5": "5 O at 1.81 to 1.95 Å [AlO₅ square pyramid]", "Al6": "6 O at 1.87 to 2.05 Å [AlO₆ octahedron, angles 78 to 101°]", "Al7": "5 O (4 at 1.79 to 1.87 and 1 at 2.11 Å) [AlO₅ square pyramid; 1 more O at 2.67 Å]", "O1, O2, O11 and O12": "3 Al at 1.74 to 1.89 Å", "O3": "4 Al at 1.81 to 1.91 Å", "O4, O5, O10 and O13": "3 Al at 1.74 to 1.90 Å", "O6": "4 Al at 1.81 to 2.11 Å", "O7, O8, O9, O14 and O15": "4 Al at 1.80 to 2.03 Å"}, "shortest_distances_of_other_pairs_Å": {"Al–Al": 2.54}, "lowest_mixture_of_other_formulas": [{"formula": "Al5O8", "space_group": "P6_3mc", "share_of_atoms": 0.975, "formation_energy_eV_per_atom": -3.071, "structure_is_from": "the Materials Project"}, {"formula": "Al", "share_of_atoms": 0.025}], "energy_above_that_mixture_meV_per_atom": -216}, "measured": ["Measured on Al2O3 (R-3c): band gap 9.57 eV (at an unstated temperature, by vacuum ultraviolet spectroscopy).", "Measured on Al2O3 (α (corundum), R-3c): band gap 9.0 eV (approximate value).", "Measured on Al2O3 (phase not stated): band gap 8.7 eV.", "Measured on Al2O3 (phase not stated): band gap 9.0 eV.", "Measured on Al2O3 (α, R-3c): band gap 8.8 eV (300 K).", "Measured on Al2O3 (phase not stated): cohesive energy 6.428 eV per atom.", "Measured on Al2O3 (phase not stated): cohesive energy 730 kcal/mol.", "Measured on Al2O3 (phase not stated): cohesive energy 6.389 eV per atom (atomization enthalpy at 298 K, thermochemical cycle).", "Measured on Al2O3 (α (corundum), R-3c): density 3.96 g/cm³ (ceramic, 99.9% pure).", "Measured on Al2O3 (sapphire, R-3c): density 3.98 g/cm³ (293 K).", "Measured on Al2O3 (phase not stated): density 3.97 g/cm³ (298 K, fiber).", "Measured on Al2O3 (corundum, R-3c): formation enthalpy -1675 kJ/mol.", "Measured on Al2O3 (R-3c): formation enthalpy -1675 kJ/mol, or -3.473 eV/atom (298.15 K).", "Measured on Al2O3 (rhombohedral, R-3c): formation enthalpy -1675.7 kJ/mol (298 K).", "Measured on Al2O3 (R-3c): volume 8.53 Å³/atom (diffraction).", "Measured on Al2O3 (R-3c): volume 8.50 Å³/atom (diffraction)."], "structure": {"cell": {"a": 5.552, "b": 5.562, "c": 9.253, "alpha": 79.32, "beta": 81.29, "gamma": 60.16}, "sites": [["Al", "1a", 0, 0, 0], ["Al", "1a", 0.0058, 0.4801, 0.0036], ["Al", "1a", 0.0793, 0.656, 0.3015], ["Al", "1a", 0.1894, 0.734, 0.7361], ["Al", "1a", 0.407, 0.4298, 0.5091], ["Al", "1a", 0.4239, 0.9477, 0.4887], ["Al", "1a", 0.4941, 0.9245, 0.1925], ["Al", "1a", 0.5109, 0.484, 0.002], ["Al", "1a", 0.5284, 0.0382, 0.8089], ["Al", "1a", 0.8991, 0.3894, 0.674], ["O", "1a", 0.0835, 0.5735, 0.6221], ["O", "1a", 0.0968, 0.0592, 0.6159], ["O", "1a", 0.1509, 0.6396, 0.105], ["O", "1a", 0.164, 0.1268, 0.1029], ["O", "1a", 0.2887, 0.3035, 0.3799], ["O", "1a", 0.3, 0.7633, 0.3655], ["O", "1a", 0.3417, 0.3843, 0.8694], ["O", "1a", 0.3454, 0.8394, 0.8692], ["O", "1a", 0.5528, 0.5826, 0.6097], ["O", "1a", 0.559, 0.0842, 0.6132], ["O", "1a", 0.656, 0.1316, 0.0942], ["O", "1a", 0.6646, 0.6218, 0.0988], ["O", "1a", 0.7238, 0.8115, 0.3481], ["O", "1a", 0.8588, 0.3507, 0.875], ["O", "1a", 0.8783, 0.8451, 0.868]], "relaxed_in": "r²SCAN", "before_relaxation": {"source": "a calculated one from the Alexandria database", "space_group": "P1", "cell": {"a": 5.603, "b": 5.622, "c": 9.352, "alpha": 79.12, "beta": 81.26, "gamma": 60.17}, "sites": [["Al", "1a", 0, 0, 0], ["Al", "1a", 0.0061, 0.4796, 0.0041], ["Al", "1a", 0.0785, 0.6582, 0.302], ["Al", "1a", 0.1876, 0.7369, 0.7363], ["Al", "1a", 0.4055, 0.4331, 0.5104], ["Al", "1a", 0.4238, 0.9517, 0.4891], ["Al", "1a", 0.4951, 0.9217, 0.1921], ["Al", "1a", 0.511, 0.4841, 0.0023], ["Al", "1a", 0.5271, 0.0403, 0.8091], ["Al", "1a", 0.8997, 0.3904, 0.6744], ["O", "1a", 0.0822, 0.5764, 0.6228], ["O", "1a", 0.0967, 0.0614, 0.616], ["O", "1a", 0.1506, 0.6394, 0.1056], ["O", "1a", 0.1647, 0.1256, 0.1028], ["O", "1a", 0.2882, 0.3072, 0.3812], ["O", "1a", 0.2994, 0.7657, 0.3652], ["O", "1a", 0.3411, 0.3859, 0.8698], ["O", "1a", 0.3452, 0.8401, 0.8695], ["O", "1a", 0.5532, 0.5849, 0.6095], ["O", "1a", 0.5588, 0.087, 0.6137], ["O", "1a", 0.6557, 0.131, 0.094], ["O", "1a", 0.6654, 0.6198, 0.0992], ["O", "1a", 0.7225, 0.814, 0.3476], ["O", "1a", 0.8587, 0.3513, 0.8752], ["O", "1a", 0.8774, 0.8465, 0.8682]]}}, "notes_on_the_results": {"notes": ["Through its 4 to 6 O, each Al shares edges with 0 to 5 Al, and corners with 4 to 11 Al (Al–O–Al 111 to 166°).", "The crystal lies 97 meV per atom above another structure of this formula, a measured one (COD 2300448) in space group R-3c. That structure has a formation energy of −3.308 eV per atom and 8.5 Å³ per atom, and is listed with 10 atoms in its primitive cell. On its own mesh of k-points, that structure's gap is 7.1 eV in r²SCAN.", "No moments survive from a start with parallel spins.", "The band gap is direct, at Γ. The valence bands are as high at a point near k = (−0.05, 0.08, 0.27), to within 0.01 eV. Here k is in the reciprocal axes of the conventional cell."]}, "run_times": {"relaxation_and_ground_state": ["The learned potential PET-MAD, first guess at the structure, which DFT may not use (25 atoms): 17 s on 4 vCPUs (AMD EPYC).", "r²SCAN single point, 2 runs (25 atoms): 24 s (48 k-points, spin-polarised) and 25 s (168 k-points) on 16 vCPUs (Intel Xeon).", "r²SCAN relaxation (25 atoms, 48 k-points, 5 steps): 17 s on 16 vCPUs (Intel Xeon).", "r²SCAN single point with band energies, 2 runs (25 atoms, 48 k-points): 9 s (bands at 8 k-points) and 14 s (bands at 169 k-points) on 16 vCPUs.", "Together these used 25 vCPU-minutes."]}}